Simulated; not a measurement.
{"formula": "TiPd3In", "space_group": "C2/c", "property": "optical response and colour of a metal", "method": {"name": "r²SCAN", "program": "dft", "known_error": "In our tests on 21 metals, its reflectance near 633 nm missed the measured one by 4 percentage points in the median, but by 19 to 28 in copper, TiN and AuAl₂, and in an earlier test by 38 in VN."}, "notes": ["The spectrum is that of independent particles, without local fields or spin–orbit coupling. The free electrons' damping isn't calculated, but taken as 0.1 eV. The transitions between bands are smeared by 0.1 eV, and their lifetimes, which would smooth peaks and dips, are left out.", "A reflectance is a flat surface's at normal incidence, and the colour is that of its mirror reflection in daylight. They and ε are means over polarisations. The film is free-standing and has that mean ε, and the sunlight is AM1.5G. The sphere is far smaller than the wavelength, and a value for a range is a mean over photon energy. The dip is the lowest clear local minimum from 390 to 750 nm, and its place is only rough.", "The lowest plasmon is taken as the first energy at which ε₁ rises through zero with an ε₂ under 2, or under 5 if that zero is sharp. The strongest peak of energy loss can lie far higher. Over 8 eV ε₁ often grazes zero, so the plasmon can be many eV wide, and another zero could have counted. Its energy hasn't been tested against measurement."], "values": {"unscreened_plasma_energy_of_free_electrons_eV": 2.71, "least_unscreened_plasma_energy_over_polarisations_eV": 2.06, "polarisation_of_plasmon_and_onset": "in the direction in which the crystal conducts best", "lowest_plasmon_eV": 10.5, "interband_onset_eV": null, "reflectance_percent": {"450 nm": 53, "550 nm": 52, "633 nm": 55, "650 nm": 55}, "permittivity_at_633_nm": {"ε1": 1.9, "ε2": 23}, "dip_in_reflectance": {"wavelength_nm": 520, "reflectance_percent": 52}, "interband_ε2": {"0.5 eV": 71, "0.75 eV": 55, "1 eV": 34, "1.25 eV": 29, "1.5 eV": 28, "2 eV": 22, "3 eV": 21, "5 eV": 6.4}, "colour_CIELAB": {"L*": 78, "a*": 2, "b*": 0, "C*": 2}, "sunlight_absorbed_by_an_opaque_piece_percent": 42, "daylight_through_a_10_nm_film_percent": 21, "width_of_hyperbolic_range_eV": 0.0, "absorption_of_a_small_sphere_in_water_um2_per_um3": {"400 to 700 nm": 12, "700 to 1350 nm": 4.6}, "mean_interband_ε2_from_800_to_2500_nm": 41}, "structure": {"cell": {"a": 4.753, "b": 14.484, "c": 4.758, "beta": 103.5}, "sites": [["Ti", "4e", 0, 0.1397, 0.25], ["Pd", "4e", 0, 0.5548, 0.25], ["Pd", "4e", 0, 0.7503, 0.25], ["Pd", "4e", 0, 0.9488, 0.25], ["In", "4e", 0, 0.3532, 0.25]], "relaxed_in": "r²SCAN", "starting_structure": "a calculated one from the Alexandria database"}, "ground_state": {"method": "r²SCAN", "program": "dft", "energy_above_hull_meV_per_atom": 13, "magnetic_order": "none"}, "notes_on_the_results": {"notes": ["The free electrons' plasma energy is 2.71 eV (3.3 at 33° from a, 2.7 at 47° from c and 2.1 along b). The plasmon is given for light polarised in the direction in which the crystal conducts best. That polarisation's ε₁ first rises through zero at 1.26 eV, but with an ε₂ of 22 that is too damped to count as a plasmon. The lowest zero that is sharp, or has little loss, is the plasmon at 10.50 eV.", "For light polarised in the direction in which the crystal conducts best, the ε₂ of the transitions between bands is already over 1 at 0.3 eV, the lowest energy that is looked at, so no onset is given. A clear window, in which it stays under 1 just above the plasmon, is looked for only where the plasmon lies under 5 eV.", "At 633 nm, by axis, ε is −2.7 + 22i at 36° from c, 1.5 + 27i along b and 6.7 + 19i at 22° from a. Depending on the polarisation, the reflectance runs from 49 to 58%, a contrast of 9 points.", "The absorption of a small sphere of it in water has no strong, clear peak between 0.5 and 5 eV, but rises to 83 μm² per μm³ by 5 eV. The sphere's plasmon needs ε₁ near −3.5 and a small ε₂.", "From 0.3 eV, the lowest energy that is looked at, to 2.51 eV, ε₁ is negative for one polarisation and positive for another, and that is the widest of several such stretches. But to count as hyperbolic it has to be larger in size than ε₂ in both, and no such range is 0.05 eV wide. Within that stretch it comes nearest at 0.92 eV, where ε is −17 + 42i at 6° from a and 19 + 27i along b."]}, "run_times": {"this_property": ["r²SCAN single point with independent-particle optics (10 atoms, 450 k-points, 169 bands, k·p interpolation between the k-points): 79 s on 16 vCPUs (AMD EPYC)."]}}